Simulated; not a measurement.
{"formula": "W2TeSe3", "space_group": "P3m1", "property": "Raman spectrum", "method": {"name": "harmonic modes at Γ, from force constants by displacements in r²SCAN+rVV10, and Born charges and Raman tensors by perturbation theory in r²SCAN, with Placzek's formula for a powder's areas at 532 nm and 300 K, off resonance", "program": "The DFT code, with our own scripts for the modes, their symmetries and their areas", "known_error": "In our tests on 40 insulators, half of 110 measured Raman lines were met within 1.4%, and nine in ten within 7%; the line of largest area was the one that is measured strongest in 8 of 10 crystals (whose spectra we took from memory), and no efficiency was set against a measured one."}, "notes": ["Strongest means of largest area. Widths aren't calculated, and a narrow line may stand taller.", "Only a few kinds of bond are examined in naming a mode's motion, so it may also stretch others.", "Polar modes are given at their transverse frequencies, with only the Raman area that is scattered within about 15 cm⁻¹ of those. Their longitudinal and oblique waves scatter at other frequencies, and are left out of the lines, the total and the shares.", "Stability away from Γ wasn't calculated.", "The values leave out spin–orbit coupling.", "The remaining notes are on the crystal's structure and ground state.", "Without spin–orbit coupling, a narrow gap in r²SCAN+rVV10 of a compound of Sb, Te, Hg or Tl can be too wide as well as too narrow."], "caution": "Some of these results are doubtful; see the notes after them.", "values": {"lines_allowed_by_symmetry": 10, "strongest_line_cm-1": 207, "strongest_line_percent_of_area": 58, "strongest_line_efficiency_1e-9_per_cm_per_sr": 3700, "total_efficiency_1e-9_per_cm_per_sr": 6300, "lines": [{"frequency_cm-1": 22, "symmetry": "E", "area_percent_of_strongest": null, "kinetic_energy_and_motion": "W 51%, Se 34%, Te 15%"}, {"frequency_cm-1": 37, "symmetry": "A1", "area_percent_of_strongest": null, "kinetic_energy_and_motion": "W 52%, Se 33%, Te 15%"}, {"frequency_cm-1": 143, "symmetry": "E", "area_percent_of_strongest": 2, "kinetic_energy_and_motion": "Te 59%, Se 34%"}, {"frequency_cm-1": 173, "symmetry": "E", "area_percent_of_strongest": "<1", "kinetic_energy_and_motion": "Se 100%"}, {"frequency_cm-1": 207, "symmetry": "A1", "area_percent_of_strongest": 100, "kinetic_energy_and_motion": "Te 62%, Se 28%; stretches W–Te"}, {"frequency_cm-1": 230, "symmetry": "E", "area_percent_of_strongest": 6, "kinetic_energy_and_motion": "Se 46%, W 46%; stretches W–Se"}, {"frequency_cm-1": 243, "symmetry": "E", "area_percent_of_strongest": 20, "kinetic_energy_and_motion": "Se 54%, W 46%; stretches W–Se"}, {"frequency_cm-1": 251, "symmetry": "A1", "area_percent_of_strongest": 42, "kinetic_energy_and_motion": "Se 100%; stretches W–Se"}, {"frequency_cm-1": 287, "symmetry": "A1", "area_percent_of_strongest": 2, "kinetic_energy_and_motion": "Se 52%, W 43%; stretches W–Se"}, {"frequency_cm-1": 303, "symmetry": "A1", "area_percent_of_strongest": "<1", "kinetic_energy_and_motion": "Se 54%, W 46%; stretches W–Se"}], "optical_modes_by_where_symmetry_allows_them": {"Raman and infrared": "5A1 + 5E"}, "mean_electronic_permittivity": 12.59}, "structure": {"cell": {"a": 3.356, "c": 13.418}, "sites": [["W", "1a", 0, 0, 0], ["W", "1b", "1/3", "2/3", 0.4844], ["Te", "1a", 0, 0, 0.6248], ["Se", "1a", 0, 0, 0.3627], ["Se", "1b", "1/3", "2/3", 0.1227], ["Se", "1b", "1/3", "2/3", 0.8774]], "relaxed_in": "r²SCAN+rVV10", "starting_structure": "a calculated one from the Alexandria database"}, "ground_state": {"method": "r²SCAN+rVV10", "program": "dft", "energy_above_hull_meV_per_atom": 32, "magnetic_order": "none"}, "notes_on_the_results": {"notes": ["Its lines under 50 cm⁻¹ aren't counted among the strongest, in the shares or in the efficiencies. They lie close to the laser's own line, and their areas go nearly as the inverse square of an unsure frequency. As calculated, and in percent of the strongest line above 50 cm⁻¹, those areas are 11 at 22 and under 1 at 37 cm⁻¹.", "In the vibration at 207 cm⁻¹, with the largest move of an atom taken as 0.1 Å, the first-order changes of length include 0.00 to +0.03 Å for W–Se (2.53 to 2.54 Å long) and +0.09 Å for W–Te (2.70 Å long).", "For the three strongest lines above 50 cm⁻¹, the sites with at least 15% of the kinetic energy are: Te (62%) and Se1 (28%) in the A1 line at 207 cm⁻¹; Se3 (50%) and Se2 (49%) in the A1 line at 251 cm⁻¹; W1 (46%), Se3 (27%) and Se2 (27%) in the E line at 243 cm⁻¹. An element's sites are numbered in the structure's order.", "With a least direct gap of only 1.17 eV in r²SCAN+rVV10, the Raman strengths are rough, and in our test a gap of 1.2 eV gave ZnO the wrong strongest line. They grow fast as a gap narrows, so any error in the gap shows in them, and a laser of 2.33 eV that is near the real gap, or above it, gives other strengths, by resonance.", "The remaining notes are on the crystal's structure and ground state.", "Learned potentials relaxed some other structures of this formula and put them higher, and DFT didn't calculate them, so one may still be lower."]}, "run_times": {"this_property": ["r²SCAN+rVV10 finite-difference Γ-point phonons with their ground state (6 atoms, 225 k-points): 58 s on 16 vCPUs (Intel Xeon).", "r²SCAN DFPT permittivity and Born charges with their ground state (6 atoms, 225 k-points, further k-points of its own for the field's response): 14 s on 16 vCPUs (AMD EPYC).", "r²SCAN DFPT Raman tensors and χ⁽²⁾ with their ground state (6 atoms, 98 k-points, 432-point k-mesh for the density and further k-points of its own for the field's response): 2.5 min on 16 vCPUs (Intel Xeon).", "Together these used 58 vCPU-minutes."]}}